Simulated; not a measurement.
{"formula": "LaPt4Au", "space_group": "F-43m", "property": "plasma frequency and Fermi velocity", "method": {"name": "r²SCAN", "program": "The DFT code and BoltzTraP2 26.3.1", "known_error": "In our tests on 28 metals, its plasma frequencies missed the measured ones by 13% in the median and were mostly too high, most of all in the magnets Fe and FeSn, at 1.7 and 2.6 times the measured."}, "notes": ["BoltzTraP2 interpolated the bands from 165 irreducible k-points. The sums over the Fermi surface are at 300 K, without spin–orbit coupling. The plasma frequency is Drude's, unscreened. All electrons are taken to have one mean free path λ, which isn't calculated. Correlations that make electrons heavier are left out."], "structure": {"cell": {"a": 7.634}, "sites": [["La", "4a", 0, 0, 0], ["Pt", "16e", 0.6243, 0.6243, 0.6243], ["Au", "4c", 0.25, 0.25, 0.25]], "relaxed_in": "r²SCAN", "starting_structure": "a calculated one from the Alexandria database"}, "values": {"plasma_frequency_eV": 4.98, "rms_fermi_velocity_1e5_m_per_s": 5.96, "resistivity_times_mean_free_path_1e-16_ohm_m2": 12.3}, "ground_state": {"method": "r²SCAN", "program": "dft", "energy_above_hull_meV_per_atom": 7, "magnetic_order": "none"}, "notes_on_the_results": {"notes": ["On their own k-mesh, these sums have 0.50 states per eV and atom at the Fermi level."]}, "run_times": {"this_property": ["r²SCAN single point with band energies, 5 runs (6 atoms, 432 k-points): from 12 s (bands at 35 k-points) to 41 s (bands at 320 k-points) on 4 vCPUs (AMD EPYC), summing to 2.0 min.", "BoltzTraP2, band interpolation and Boltzmann transport, 3 runs (6 atoms, 5 bands): from 8 s (35 irreducible k-points) to 9 s (72 irreducible k-points) on 4 vCPUs (AMD EPYC), summing to 25 s.", "Together these used 9.5 vCPU-minutes."]}}